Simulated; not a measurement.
{"series": "Core levels after adsorption of ZrCl4 on bare Al₂O₃", "what_changes": "its form and face", "about": "These values are gathered from the members' own records, and the series may have further members that aren't given here. A pair of members is compared in the methods that have both. The methods disagree on it if two put it in opposite orders, each by more than any stated margin, and it's otherwise too close to tell if one is within that margin. Signs are counted likewise. A percentage is null where the mean size is within the margin. Agreement between methods doesn't show that they're right.", "quantities": [{"quantity": "Zr 3d5/2 binding energy from the clean face's vacuum level, in eV", "methods_and_checks": ["Plane-wave PAW DFT in VASP 6.6.1, as the difference of total energies with and without a core hole, corrected on a surface for the hole's periodic images. Each functional takes the same structure, which r²SCAN+rVV10 in our DFT code relaxed, mostly from a learned potential's proposal. Each element's binding energies are tied to one measured line, so the functionals' agreement on their size shows little, and it's their changes between members that test them. The runs have a frozen core, and on our test molecules r²SCAN's 2p shifts of Al, Si, P and S were on average 6 to 7% larger than all-electron PySCF's, by up to 0.6 eV, and some metals' were off by as large a share or more. A small shift whose initial- and final-state parts nearly cancel can be off by a larger one. A member with unlike atoms of an element gives the sort that its note names. Unless the quantity names an element, that atom can be of another element from one member to the next, as the one that binds comes first. Outside metals each face has its own zero, its vacuum level, so a change of binding energy between faces includes that of their potentials, and spectra wouldn't show it as it stands. Members can differ in their site and coverage, and their own records have the known errors."], "members": [{"member": "bare α-Al₂O₃(0001)", "note": "3d5/2 of Zr in ZrCl4, bonded to 4 Cl, and to 3 O of the surface; its own record has a doubt; its sort is unchecked against measurements. Its energy was slow to settle, probably as electrons drifted into a level that the hole pulls down, so every functional's value may include some or all of that transfer.", "r²SCAN": 187.99, "HSE06": 188.03, "PBEsol": 187.54}, {"member": "bare amorphous Al₂O₃", "note": "3d5/2 of Zr in ZrCl4, bonded to 4 Cl, and to 2 O of the surface; its sort is unchecked against measurements", "r²SCAN": 188.42, "HSE06": 188.46, "PBEsol": 187.96}], "agreement": {"margin": 0.1, "all methods": {"on_each_member's_sign": {"agree": 2, "disagree": 0}, "on_each_pair's_order": {"agree": 1, "disagree": 0}}, "HSE06 against r²SCAN": {"on_each_member's_sign": {"agree": 2, "disagree": 0}, "on_each_pair's_order": {"agree": 1, "disagree": 0}, "mean_difference": 0.04, "mean_absolute_difference_as_percent_of_the_mean_size": 0.0, "mean_absolute_difference_in_changes_between_members_as_percent_of_their_mean_size": 0.0}, "PBEsol against r²SCAN": {"on_each_member's_sign": {"agree": 2, "disagree": 0}, "on_each_pair's_order": {"agree": 1, "disagree": 0}, "mean_difference": -0.455, "mean_absolute_difference_as_percent_of_the_mean_size": 0.2, "mean_absolute_difference_in_changes_between_members_as_percent_of_their_mean_size": 2.3}}}, {"quantity": "shift from free ZrCl4's Zr bonded to 4 Cl, in eV", "methods_and_checks": ["Plane-wave PAW DFT in VASP 6.6.1, as the difference of total energies with and without a core hole, corrected on a surface for the hole's periodic images. Each functional takes the same structure, which r²SCAN+rVV10 in our DFT code relaxed, mostly from a learned potential's proposal. Each element's binding energies are tied to one measured line, so the functionals' agreement on their size shows little, and it's their changes between members that test them. The runs have a frozen core, and on our test molecules r²SCAN's 2p shifts of Al, Si, P and S were on average 6 to 7% larger than all-electron PySCF's, by up to 0.6 eV, and some metals' were off by as large a share or more. A small shift whose initial- and final-state parts nearly cancel can be off by a larger one. A member with unlike atoms of an element gives the sort that its note names. Unless the quantity names an element, that atom can be of another element from one member to the next, as the one that binds comes first. Outside metals each face has its own zero, its vacuum level, so a change of binding energy between faces includes that of their potentials, and spectra wouldn't show it as it stands. Members can differ in their site and coverage, and their own records have the known errors."], "members": [{"member": "bare α-Al₂O₃(0001)", "note": "3d5/2 of Zr in ZrCl4, bonded to 4 Cl, and to 3 O of the surface; counted from free ZrCl4's Zr bonded to 4 Cl; its own record has a doubt; its sort is unchecked against measurements. Its energy was slow to settle, probably as electrons drifted into a level that the hole pulls down, so every functional's value may include some or all of that transfer.", "r²SCAN": -1.36, "HSE06": -1.32, "PBEsol": -1.42}, {"member": "bare amorphous Al₂O₃", "note": "3d5/2 of Zr in ZrCl4, bonded to 4 Cl, and to 2 O of the surface; counted from free ZrCl4's Zr bonded to 4 Cl; its sort is unchecked against measurements", "r²SCAN": -0.93, "HSE06": -0.89, "PBEsol": -0.99}], "agreement": {"margin": 0.1, "all methods": {"on_each_member's_sign": {"agree": 2, "disagree": 0}, "on_each_pair's_order": {"agree": 1, "disagree": 0}}, "HSE06 against r²SCAN": {"on_each_member's_sign": {"agree": 2, "disagree": 0}, "on_each_pair's_order": {"agree": 1, "disagree": 0}, "mean_difference": 0.04, "mean_absolute_difference_as_percent_of_the_mean_size": 3.5, "mean_absolute_difference_in_changes_between_members_as_percent_of_their_mean_size": 0.0}, "PBEsol against r²SCAN": {"on_each_member's_sign": {"agree": 2, "disagree": 0}, "on_each_pair's_order": {"agree": 1, "disagree": 0}, "mean_difference": -0.06, "mean_absolute_difference_as_percent_of_the_mean_size": 5.2, "mean_absolute_difference_in_changes_between_members_as_percent_of_their_mean_size": 0.0}}}, {"quantity": "Cl 2p3/2 binding energy from the clean face's vacuum level, in eV", "methods_and_checks": ["Plane-wave PAW DFT in VASP 6.6.1, as the difference of total energies with and without a core hole, corrected on a surface for the hole's periodic images. Each functional takes the same structure, which r²SCAN+rVV10 in our DFT code relaxed, mostly from a learned potential's proposal. Each element's binding energies are tied to one measured line, so the functionals' agreement on their size shows little, and it's their changes between members that test them. The runs have a frozen core, and on our test molecules r²SCAN's 2p shifts of Al, Si, P and S were on average 6 to 7% larger than all-electron PySCF's, by up to 0.6 eV, and some metals' were off by as large a share or more. A small shift whose initial- and final-state parts nearly cancel can be off by a larger one. A member with unlike atoms of an element gives the sort that its note names. Unless the quantity names an element, that atom can be of another element from one member to the next, as the one that binds comes first. Outside metals each face has its own zero, its vacuum level, so a change of binding energy between faces includes that of their potentials, and spectra wouldn't show it as it stands. Members can differ in their site and coverage, and their own records have the known errors."], "members": [{"member": "bare α-Al₂O₃(0001)", "note": "2p3/2 of Cl in ZrCl4, bonded to Zr, and to Al of the surface; the mean of 2 at 204.59 and 1 at 205.09 in r²SCAN; its sort is unchecked against measurements", "r²SCAN": 204.76, "HSE06": 204.77, "PBEsol": 204.75}, {"member": "bare amorphous Al₂O₃", "note": "2p3/2 of Cl in ZrCl4, bonded to Zr, and to Al of the surface; its sort is unchecked against measurements", "r²SCAN": 205.37, "HSE06": 205.4, "PBEsol": 205.34}], "agreement": {"margin": 0.1, "all methods": {"on_each_member's_sign": {"agree": 2, "disagree": 0}, "on_each_pair's_order": {"agree": 1, "disagree": 0}}, "HSE06 against r²SCAN": {"on_each_member's_sign": {"agree": 2, "disagree": 0}, "on_each_pair's_order": {"agree": 1, "disagree": 0}, "mean_difference": 0.02, "mean_absolute_difference_as_percent_of_the_mean_size": 0.0, "mean_absolute_difference_in_changes_between_members_as_percent_of_their_mean_size": 3.3}, "PBEsol against r²SCAN": {"on_each_member's_sign": {"agree": 2, "disagree": 0}, "on_each_pair's_order": {"agree": 1, "disagree": 0}, "mean_difference": -0.02, "mean_absolute_difference_as_percent_of_the_mean_size": 0.0, "mean_absolute_difference_in_changes_between_members_as_percent_of_their_mean_size": 3.3}}}, {"quantity": "shift from free ZrCl4's Cl bonded to Zr, in eV", "methods_and_checks": ["Plane-wave PAW DFT in VASP 6.6.1, as the difference of total energies with and without a core hole, corrected on a surface for the hole's periodic images. Each functional takes the same structure, which r²SCAN+rVV10 in our DFT code relaxed, mostly from a learned potential's proposal. Each element's binding energies are tied to one measured line, so the functionals' agreement on their size shows little, and it's their changes between members that test them. The runs have a frozen core, and on our test molecules r²SCAN's 2p shifts of Al, Si, P and S were on average 6 to 7% larger than all-electron PySCF's, by up to 0.6 eV, and some metals' were off by as large a share or more. A small shift whose initial- and final-state parts nearly cancel can be off by a larger one. A member with unlike atoms of an element gives the sort that its note names. Unless the quantity names an element, that atom can be of another element from one member to the next, as the one that binds comes first. Outside metals each face has its own zero, its vacuum level, so a change of binding energy between faces includes that of their potentials, and spectra wouldn't show it as it stands. Members can differ in their site and coverage, and their own records have the known errors."], "members": [{"member": "bare α-Al₂O₃(0001)", "note": "2p3/2 of Cl in ZrCl4, bonded to Zr, and to Al of the surface; the mean of 2 at -1.41 and 1 at -0.91 in r²SCAN; counted from free ZrCl4's Cl bonded to Zr; its sort is unchecked against measurements", "r²SCAN": -1.24, "HSE06": -1.25, "PBEsol": -1.26}, {"member": "bare amorphous Al₂O₃", "note": "2p3/2 of Cl in ZrCl4, bonded to Zr, and to Al of the surface; counted from free ZrCl4's Cl bonded to Zr; its sort is unchecked against measurements", "r²SCAN": -0.62, "HSE06": -0.63, "PBEsol": -0.67}], "agreement": {"margin": 0.1, "all methods": {"on_each_member's_sign": {"agree": 2, "disagree": 0}, "on_each_pair's_order": {"agree": 1, "disagree": 0}}, "HSE06 against r²SCAN": {"on_each_member's_sign": {"agree": 2, "disagree": 0}, "on_each_pair's_order": {"agree": 1, "disagree": 0}, "mean_difference": -0.01, "mean_absolute_difference_as_percent_of_the_mean_size": 1.1, "mean_absolute_difference_in_changes_between_members_as_percent_of_their_mean_size": 0.0}, "PBEsol against r²SCAN": {"on_each_member's_sign": {"agree": 2, "disagree": 0}, "on_each_pair's_order": {"agree": 1, "disagree": 0}, "mean_difference": -0.035, "mean_absolute_difference_as_percent_of_the_mean_size": 3.8, "mean_absolute_difference_in_changes_between_members_as_percent_of_their_mean_size": 4.8}}}, {"quantity": "shift from the substrate's own line, of a surface atom that the species has changed, in eV", "methods_and_checks": ["Plane-wave PAW DFT in VASP 6.6.1, as the difference of total energies with and without a core hole, corrected on a surface for the hole's periodic images. Each functional takes the same structure, which r²SCAN+rVV10 in our DFT code relaxed, mostly from a learned potential's proposal. Each element's binding energies are tied to one measured line, so the functionals' agreement on their size shows little, and it's their changes between members that test them. The runs have a frozen core, and on our test molecules r²SCAN's 2p shifts of Al, Si, P and S were on average 6 to 7% larger than all-electron PySCF's, by up to 0.6 eV, and some metals' were off by as large a share or more. A small shift whose initial- and final-state parts nearly cancel can be off by a larger one. A member with unlike atoms of an element gives the sort that its note names. Unless the quantity names an element, that atom can be of another element from one member to the next, as the one that binds comes first. Outside metals each face has its own zero, its vacuum level, so a change of binding energy between faces includes that of their potentials, and spectra wouldn't show it as it stands. Members can differ in their site and coverage, and their own records have the known errors."], "members": [{"member": "bare α-Al₂O₃(0001)", "note": "1s of surface O bonded to 3 Al, and to Zr of the species; the mean of 1 at 0.79 and 2 at 1.07 in r²SCAN; its sort is unchecked against measurements", "r²SCAN": 0.98, "HSE06": 1.04, "PBEsol": 0.94}, {"member": "bare amorphous Al₂O₃", "note": "1s of surface O bonded to 2 Al, and to Zr of the species; its sort is unchecked against measurements", "r²SCAN": -0.18, "HSE06": -0.13, "PBEsol": -0.14}], "agreement": {"margin": 0.1, "all methods": {"on_each_member's_sign": {"agree": 2, "disagree": 0}, "on_each_pair's_order": {"agree": 1, "disagree": 0}}, "HSE06 against r²SCAN": {"on_each_member's_sign": {"agree": 2, "disagree": 0}, "on_each_pair's_order": {"agree": 1, "disagree": 0}, "mean_difference": 0.055, "mean_absolute_difference_as_percent_of_the_mean_size": 9.5, "mean_absolute_difference_in_changes_between_members_as_percent_of_their_mean_size": 0.9}, "PBEsol against r²SCAN": {"on_each_member's_sign": {"agree": 2, "disagree": 0}, "on_each_pair's_order": {"agree": 1, "disagree": 0}, "mean_difference": 0.0, "mean_absolute_difference_as_percent_of_the_mean_size": 6.9, "mean_absolute_difference_in_changes_between_members_as_percent_of_their_mean_size": 6.9}}}]}